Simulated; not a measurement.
{"formula": "BaSnS2", "space_group": "P2_1/c", "property": "the band gap in LAK, TASK, mTASK or HLE17, semilocal stand-ins for a hybrid", "method": {"name": "a meta-GGA made for gaps, starting from the crystal as relaxed in r²SCAN+rVV10", "program": "VASP 6.6.1", "settings": {"functional": "TASK"}, "run_in": "TASK", "in_general": "Each meta-GGA is self-consistent on the ground state's structure and magnetic order, without spin–orbit coupling. Against measured gaps, our mean signed errors for s–p semiconductors and for insulators over 4.5 eV were: TASK +0.1 and −0.5 eV, mTASK +0.4 and +0.5, LAK −0.2 and −2.4, HLE17 −0.3 and −1.7, and r²SCAN −0.6 and −2.5. All were low for oxides with empty d shells, and TASK averaged −0.7 in oxides and fluorides. VASP gives the levels, and our own scripts find the band edges. Any check in GPAW calls Libxc through a wrapper of our own for LAK and HLE17, and makes some of its PAW files afresh."}, "structure": {"cell": {"a": 6.102, "b": 12.155, "c": 6.262, "beta": 97.26}, "sites": [["Ba", "4e", 0.063, 0.1188, 0.2594], ["Sn", "4e", 0.4527, 0.6317, 0.6979], ["S", "4e", 0.1311, 0.125, 0.7669], ["S", "4e", 0.4221, 0.6605, 0.1061]], "relaxed_in": "r²SCAN+rVV10", "starting_structure": "a measured one from the Crystallography Open Database"}, "values": {"band_gap_in_TASK_in_eV": 2.82, "excess_of_the_least_direct_gap_over_the_band_gap_in_TASK_in_eV": 0.09}, "notes_on_the_results": {"notes": ["Band gap in TASK, by VASP, on the structure that r²SCAN+rVV10 gave: 2.82 eV, indirect, from a point near k = (0.46, 0, −0.36) to the zone-boundary point k = (0.5, 0, 0). The least direct gap is 2.91 eV, at the zone-boundary point k = (0.5, 0, 0). Here k is in the reciprocal axes of the conventional cell.", "Band gap in r²SCAN+rVV10 itself, by our DFT code in the ground state: 2.02 eV, indirect, from a point near k = (0.46, 0, −0.36) to the zone-boundary point k = (0.5, 0, 0)."]}, "run_times": {"this_calculation": ["VASP, TASK ground state and band-edge search (16 atoms, 20 k-points): 17 min on 16 vCPUs (AMD EPYC)."]}}